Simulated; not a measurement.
{"formula": "NaSi", "space_group": "C2/c", "property": "point defect", "of": {"defect": "Sb on Si's site", "site": ["Si", "8f", 0.0644, 0.1973, 0.6912]}, "method": {"name": "HSE06 supercell at one k-point, with the atoms held where r²SCAN left them after a search in PBEsol, and corrected for its size", "program": "VASP 6.6.1, with our DFT code for the band gap and the permittivities, and pydefect 0.10.1 for the correction"}, "notes": ["Charges from +1 to −1 were calculated, in a supercell of 48 atoms whose images lie 11.1 Å apart. There, at one mean-value k-point, away from Γ, VASP relaxed twelve defect structures with PBEsol, and then, with r²SCAN, the best at each charge that the defect held. A relaxation stops, often at its first step in the second functional, once it is predicted to gain under 4 meV more in the first or 8 meV in the second, and that gain is counted. One that runs out of steps may have up to 50 meV left. The size correction (after Kumagai and Oba) uses a static permittivity of 12.3 to 16.2 by axis. Of two sites it is on the one that is lowest at a charge of +1, by 0.11 eV in PBEsol. Its other charges were started only there, and on another site its levels may differ.", "Only the nearest neighbours are listed, so longer bonds may be left out.", "The remaining notes are on the crystal's structure and ground state.", "The gap in r²SCAN is typically 20 to 30% too narrow, by our tests."], "structure": {"cell": {"a": 12.096, "b": 6.43, "c": 11.062, "beta": 118.26}, "sites": [["Na", "8f", 0.1348, 0.0907, 0.4563], ["Na", "8f", 0.1455, 0.3358, 0.1439], ["Si", "8f", 0.0644, 0.1973, 0.6912], ["Si", "8f", 0.0951, 0.4557, 0.8583]], "relaxed_in": "r²SCAN", "starting_structure": "a measured one from the Crystallography Open Database"}, "values": {"host_band_gap_eV": 1.68, "stable_charges": [1, -1], "further_charges_may_be_stable": true, "transition_levels": [{"charges": "+1/-1", "above_valence_band_eV": 1.19, "below_conduction_band_eV": 0.48}]}, "ground_state": {"method": "r²SCAN", "program": "our DFT code", "energy_above_hull_meV_per_atom": 0, "magnetic_order": "none"}, "notes_on_the_results": {"notes": ["VASP then ran HSE06 on four of the defect's structures and on the perfect cell, with the atoms held. Those are the states that were stable in r²SCAN or might become so, and the hybrid hasn't tested any other charge. The valence-band top is the perfect cell's highest level, moved by r²SCAN's step from its k-point to the true top, and the gap of 1.7 eV is HSE06's by our DFT code.", "As the Fermi level rises through the gap, the defect's charge goes from +1 to −1. (+1/−1) lies 1.19 eV above the valence-band top and 0.48 eV below the conduction-band bottom. It takes more than one electron at once, but there the charge 0 lies 0.02 eV higher, so near that a negative U isn't shown.", "Counting from the valence-band top, the study from r²SCAN's energies, in the same gap, has (+1/0) at 0.93 eV; (0/−1) unsettled at 1.46 eV. That study's energy at a charge of 0 isn't plain r²SCAN's, whose self-interaction tends to spread a carrier. The trapped electron's energy is taken from its orbital, as calculated in the same structure without that carrier.", "At a charge of +1, it has 3 Si at 2.63 to 2.68 Å and 1 Na at 3.04 Å, where Si had 3 Si at 2.38 to 2.46 Å and 1 Na at 2.86 Å. At a charge of −1, it has 2 Si at 2.67 to 2.82 Å and 4 Na at 3.07 to 3.17 Å, where Si had 3 Si at 2.38 to 2.46 Å and 4 Na at 2.86 to 3.28 Å (of which 1 Si is now 3.75 Å away), and lies 0.7 Å off the site.", "With self-interaction taken out, the study in r²SCAN traps an electron 0.75 eV from the conduction-band bottom, at a charge of 0. Methods can differ by half an eV or more on such a carrier, even on one structure."], "on_the_method": {"known_error": "Twenty donors' levels were 0.13 eV from measured ones on average, but the eight deeper than 0.1 eV were 0.3 off and the worst 1.2."}}, "run_times": {"this_property": ["Our DFT code, r²SCAN single point (16 atoms, 24 k-points): 5 s on 4 vCPUs (AMD EPYC).", "Our DFT code, HSE06 single point with band energies (16 atoms, 60 k-points, bands at 4 k-points): 2.6 min on 32 vCPUs (Intel Xeon).", "Our DFT code, r²SCAN single point with band energies (16 atoms, 60 k-points, bands at 4 k-points): 8 s on 4 vCPUs (AMD EPYC 9R45).", "Our DFT code, r²SCAN DFPT Γ-point phonons, permittivity and Born charges with their ground state (16 atoms, 48 k-points, further k-points of its own for the field's response): 78 s on 16 vCPUs (AMD EPYC).", "pydefect, finite-size charge corrections, 20 runs: 2 to 4 s each on 4 vCPUs, summing to 49 s.", "Its runs, timed or not, include those on the perfect crystal, and the semilocal search for the defect's structures."]}}